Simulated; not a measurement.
{"formula": "LiBi(CO3)2", "space_group": "R-3", "property": "relaxed structure and formation energy", "method": {"name": "r²SCAN", "program": "dft", "known_error": "On oxides and halides in our tests, it missed measured formation enthalpies by 0.07 eV per atom and volumes by 1% on average. Its competing phases and elements may have used any of our builds. Put on one zero, their energies agreed within 0.13 meV per atom in nine of ten, but about one magnetic run in fifty ended in another state."}, "notes": ["A learned potential took the relaxation's first steps, and DFT finished it. No distortion of lower symmetry was looked for, except any that an order of spins or orbitals brings, so the crystal may be unstable against one.", "The values with spin–orbit coupling rest on a further run, with no atom moved. All the others leave it out. In our tests on four compounds of Pb, formation energies lay 0.12 eV per atom below measured enthalpies on average without the coupling, and 0.03 below with it.", "The hull is built from a list of measured and predicted phases of these elements, in the same method. Most of those were relaxed by a learned potential and then loosely by DFT, which in a few left the potential's cell as it was.", "Without spin–orbit coupling, which lowers free atoms of Tl, Pb, Bi and Po, the cohesive energy is too high.", "Our list of phases has no other structure of this formula, so none was compared.", "With spin–orbit coupling a gap in r²SCAN is usually too narrow, so it needn't be nearer the real one than the gap without."], "structure": {"cell": {"a": 4.887, "c": 15.904}, "sites": [["Li", "3a", 0, 0, 0], ["Bi", "3b", 0, 0, 0.5], ["C", "6c", 0, 0, 0.2541], ["O", "18f", 0.0391, 0.2806, 0.7467]], "relaxed_in": "r²SCAN", "before_relaxation": {"source": "a calculated one, made by putting other elements into a structure from the Materials Project or the Crystallography Open Database and relaxing it with the learned potential PET-OMat", "space_group": "R-3", "cell": {"a": 4.937, "c": 16.265}, "sites": [["Li", "3a", 0, 0, 0], ["Bi", "3b", 0, 0, 0.5], ["C", "6c", 0, 0, 0.2534], ["O", "18f", 0.0342, 0.2786, 0.7472]]}}, "values": {"formation_energy_eV_per_atom": -1.608, "energy_above_hull_meV_per_atom": 0, "cohesive_energy_eV_per_atom": 5.22, "band_gap_eV": 4.26, "gap_is_direct": false, "least_direct_gap_eV": 4.45, "density_g_per_cm3": 5.09, "volume_Å3_per_atom": 10.97, "magnetic_order": "none", "formation_energy_with_spin_orbit_eV_per_atom": -1.555, "band_gap_with_spin_orbit_eV": 3.42, "least_direct_gap_with_spin_orbit_eV": 3.53, "dimensions_of_bonding": 3, "is_polar": false, "nearest_neighbours_Å": {"C–O": 1.29, "Li–O": 2.13, "Bi–O": 2.4}, "neighbours": {"Li": "6 O at 2.13 Å [LiO₆ octahedron]", "Bi": "6 O at 2.40 Å [BiO₆ octahedron]", "C": "3 O at 1.29 Å", "O": "1 C at 1.29 Å, 1 Li at 2.13 Å and 1 Bi at 2.40 Å"}, "shortest_distances_of_other_pairs_Å": {"Li–Bi": 3.87}, "lowest_mixture_of_other_formulas": [{"formula": "Bi2(CO3)3", "space_group": "I2_13", "share_of_atoms": 0.7, "formation_energy_eV_per_atom": -1.429, "structure_is_by_analogy": true}, {"formula": "Li2CO3", "space_group": "C2/c", "share_of_atoms": 0.3, "formation_energy_eV_per_atom": -2.024, "structure_is_from": "the Materials Project"}], "energy_above_that_mixture_meV_per_atom": 0}, "notes_on_the_results": {"notes": ["Through its 6 O, Li shares corners with 6 Bi and 6 C. Through its 6 O, Bi shares corners with 6 Li and 6 C. Through its 3 O, C shares corners with 3 Li and 3 Bi.", "The formation energy is relative to bcc Li, rhombohedral Bi, graphite and O₂ molecules.", "The relaxed crystal is itself among the listed phases, one from Alexandria.", "No moments survive from a start with parallel spins.", "The band gap is indirect, from a point near k = (0.16, 0.18, 1.44) to the zone-boundary point k = (0.5, 0, 0.5). The least direct gap lies at a point near k = (0.02, 0.36, 1.33). Here k is in the reciprocal axes of the conventional cell.", "Without spin–orbit coupling, a wide gap in r²SCAN of an oxide of Bi is typically within about 10% of the measured edge of absorption."]}, "run_times": {"relaxation_and_ground_state": ["The learned potential PET-MAD, first guess at the structure, which DFT may not use (10 atoms): 12 s on 4 vCPUs (AMD EPYC).", "r²SCAN single point, 3 runs (10 atoms): from 6 s (4×4×4 k-mesh) to 9 s (432 k-points) on 4 vCPUs (AMD EPYC), summing to 22 s.", "r²SCAN relaxation (10 atoms, 98 k-points, 4 steps): 8 s on 4 vCPUs (AMD EPYC).", "r²SCAN single point with band energies, 2 runs (10 atoms, 98 k-points): 10 s (bands at 85 k-points) and 12 s (bands at 140 k-points) on 4 vCPUs (AMD EPYC).", "r²SCAN+SOC single point with band energies (10 atoms, 4×4×4 k-mesh, bands at 11 k-points): 7 s on 4 vCPUs (AMD EPYC).", "r²SCAN+SOC single point with band energies (10 atoms, 4×4×4 k-mesh, with a search for the band edges over many further k-points): 5 s on 16 vCPUs (AMD EPYC).", "Together these used 6.1 vCPU-minutes."]}}